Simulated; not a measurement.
{"formula": "Tl", "space_group": "P6_3/mmc", "property": "surface energy and work function", "of": {"face": "(0 0 0 1)", "termination": "Tl, with Tl at 2.77 Å beneath it as cut"}, "method": {"name": "r²SCAN on a slab", "program": "dft", "known_error": "In our r²SCAN tests, work functions were 0.2 eV too low on average and up to 0.7 (37 faces of 16 crystals), and five elements' mean surface energies within 21% of measurement; compounds' are untested."}, "notes": ["The surface stress is rough: in our test on one face of a metal, it went from 0.8 to 1.9 N/m with the mesh and the thickness.", "The cut breaks 27.6 Tl–Tl (3.45 Å) bonds per nm², for the two new faces together.", "The slab is bare and stoichiometric. A learned potential (PET-OMat) chose its cut and starting positions, from which r²SCAN relaxed it. A reconstruction may have been missed, and no other thickness was tried.", "The values leave out spin–orbit coupling."], "caution": "Some of these results are doubtful; see the notes after them.", "structure": {"cell": {"a": 3.54, "c": 5.548}, "sites": [["Tl", "2c", "1/3", "2/3", 0.25]], "relaxed_in": "r²SCAN", "starting_structure": "a measured one from the Crystallography Open Database", "slab": {"atoms": 6, "thickness_A": 16.6, "surface_cell": {"a": 3.54, "b": 3.54, "gamma": 120.0}}}, "values": {"surface_energy_J_per_m2": 0.36, "work_function_eV": 3.64, "tensile_surface_stress_averaged_over_directions_N_per_m": 0.7, "outer_atoms_move_out_from_slab_middle_A": {"Tl": -0.06}}, "measured": ["Measured on Tl (phase not stated): mean surface energy 0.562 J/m² (525 to 559 K).", "Measured on Tl (phase not stated): mean surface energy 0.56 J/m² (553 K).", "Measured on Tl (P63/mmc): work function 3.68 eV (photoelectric).", "Measured on Tl (P63/mmc): work function 3.84 eV (contact potential difference).", "Measured on Tl (P63/mmc): work function 3.8 eV (photoelectric)."], "ground_state": {"method": "r²SCAN", "program": "dft", "energy_above_hull_meV_per_atom": 0, "magnetic_order": "none"}, "notes_on_the_results": {"notes": ["The atoms of so soft a crystal can stay where the learned potential left them, with forces under the limit, so the outer atoms' moves are unsure.", "The remaining notes are on the crystal's structure and ground state.", "Its volume ends 5% larger than in the measured structure from which it began, which is beyond the usual error."]}, "run_times": {"this_property": ["The learned potential PET-OMat, first guess at the structure, which DFT may not use (2 atoms): 7 s on 4 vCPUs (Intel Xeon).", "The learned potential PET-OMat, screening and relaxations of candidate slabs, 3 runs (at most 112 atoms): from 17 s (1 face) to 93 s (12 faces) on 16 vCPUs (AMD EPYC), summing to 2.2 min.", "r²SCAN relaxation in a fixed cell (6 atoms, 121 k-points, cell with vacuum, 3 steps): 9 s on 4 vCPUs (Intel Xeon).", "r²SCAN relaxation in a fixed cell, 4 runs (cell with vacuum): from 8 s (10 atoms, 77 k-points, 3 steps) to 29 s (12 atoms, 66 k-points, 7 steps) on 16 vCPUs, summing to 67 s.", "r²SCAN single point, 6 runs: from 8 s (2 atoms, 3,072 k-points) to 59 s (2 atoms, 3,600 k-points) on 4 vCPUs (Intel Xeon), summing to 3.2 min.", "r²SCAN single point, 2 runs (12 atoms, 144 k-points, cell with vacuum): 22 to 23 s each on 16 vCPUs (Intel Xeon).", "Together these used 78 vCPU-minutes.", "These runs were for 5 cuts of its faces together."]}}